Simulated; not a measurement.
{"material": "amorphous SiO₂/largely crystalline HfO₂ with an oxide layer of 75% La and 25% Hg", "family": "dipole layers between amorphous silica and largely crystalline hafnia", "design": {"dopant": "La", "codopant": "Hg", "share": 25}, "added_cations_1e14_per_cm2": {"Hg": 1.81, "La": 5.44}, "method": "Learned potentials made this structure. NEP89 quenched the two films, and PET-MAD relaxed them, and then, with every mass set to 25 u, melted the middle of the stack at 5000 K, held it at 3200 K for 4.5 ps, cooled it to 1400 K in 9 ps and then to 100 K, and relaxed it. r²SCAN at 500 eV (PAW, Γ point, dipole correction) then relaxed it for up to 12 steps, towards 0.12 eV/Å. Atoms tagged 0 stayed where the potentials put them, and those tagged 2 moved as one body. The undoped stacks' and crystalline oxides' values were calculated beforehand in the DFT code, with the same PAW files. A threshold shift is the vacuum step of a blank, which is the same stack with a layer of HfO₂, less this stack's.", "check_against_measurements": "This method missed its check: for six elements, differences between mean shifts were 0.32 V off, where 0.25 was allowed and predicting no change gives 0.44. That supports a large change's direction, and not its size. The other quantities are unchecked. No measured shift was compared for Hg.", "limits": "There is no silicon channel, gate metal or fixed charge, and the layer was put at the interface by hand. The potentials have no explicit long-range electrostatics. PET-MAD's energies favour large dipoles more than r²SCAN's do, so it probably exaggerates differences between layers. The slab's free faces can set its gap. The melt's height is fixed by an assumed volume for each oxide, which the added thickness mostly repeats.", "note": "This is one small glass. Its step scatters from glass to glass by 0.6 to 1.2 V, depending on the layer, so only the mean of many is a prediction. A state's shares are as the DFT code divides it among the atoms, and another division would give other shares.", "zero_of_the_shifts": "The blank only adds HfO₂ to HfO₂, which should shift nothing, yet its vacuum step lies 0.26 ± 0.05 V from that of the stack with no layer, for an unknown cause. So the zero of these shifts is unsure by about that much, and those from the blank were mostly more negative than the measured ones.", "threshold_shift_of_all_cells_V": {"mean": -0.756, "standard_error": 0.068, "cells": 102, "mean_from_the_stack_with_no_layer": -0.483}, "r2SCAN": {"vacuum_step_hafnia_less_silica_eV": -0.954, "slab_gap_eV": 3.526, "highest_filled_state_shares": {"O": 0.88, "Si": 0.0, "Hf": 0.03, "La": 0.01, "Hg": 0.07}, "lowest_empty_state_shares": {"O": 0.52, "Si": 0.05, "Hf": 0.04, "La": 0.04, "Hg": 0.34}, "threshold_shift_V": -0.044, "largest_force_left_eV_per_angstrom": 0.12, "dopants": {"Hg": {"effective_coordination_number": 2.38, "oxygen_bond_angstrom": 2.098, "share_of_its_oxygens_on_Si": 0.5, "share_of_its_oxygens_on_Hf": 0.25}, "La": {"effective_coordination_number": 4.96, "oxygen_bond_angstrom": 2.398, "share_of_its_oxygens_on_Si": 0.4, "share_of_its_oxygens_on_Hf": 0.68}}, "Si_O_Si_bridges": 42, "oxygens_on_one_Si": 12, "O_O_bonds": 0}, "structure_from_the_learned_potentials": {"cell_angstrom": [10.5, 10.5, 30.0], "elements": "O O Si Si Si Si O Si O O O Si O O O O O O O O Si Si Si Si O O O O O O O Si O O O O O O Si O Si O O O Si Si Si Si O O Si Si Si O O O Si O O O O O O Si Si Si O O O O O O Hf O O O Hf O Hf O O Hf Hf O Hf O O O O Hf O Hf Hf O O O O O O O O O O O O O O O O Hf O O Hf Hf O Hf O O O O Hf Hf Hf O Hf Hf Hf Hf O O O O O O Hf O O O O Hf Hf O O Hf La O O Hg O O O La O Hg O O La O O La O La La", "tags": "0100001111100111010100100100001000100110110110111110111110110001001100001121112222212221222111221122212121111112122221121212122112112221121121211111111111111111111", "positions_angstrom": [[1.488, 1.186, 7.19], [3.056, 4.806, 12.416], [5.208, 3.607, 6.534], [2.001, 6.512, 8.755], [0.108, 1.765, 7.885], [2.524, 10.424, 6.964], [8.395, 4.313, 12.072], [7.475, 0.944, 12.359], [1.628, 5.488, 14.556], [1.637, 0.856, 12.592], [6.655, 2.373, 12.4], [10.142, 4.735, 8.185], [2.964, 9.984, 8.483], [7.419, 8.218, 10.812], [3.6, 0.958, 10.649], [6.374, 7.925, 14.956], [0.076, 7.246, 5.391], [6.865, 10.364, 13.365], [6.92, 10.474, 6.403], [4.13, 0.074, 13.224], [5.449, 0.636, 6.737], [6.545, 5.991, 6.676], [4.411, 5.478, 11.817], [3.738, 6.014, 6.399], [5.057, 3.62, 8.151], [6.664, 3.863, 10.175], [7.717, 6.801, 5.92], [5.443, 2.107, 6.057], [2.614, 6.814, 5.567], [1.752, 9.341, 6.032], [2.311, 7.146, 10.143], [5.653, 4.68, 9.214], [9.348, 0.839, 7.375], [1.266, 7.563, 7.759], [5.299, 9.511, 10.029], [9.539, 5.99, 7.364], [3.376, 6.123, 7.984], [2.583, 9.268, 11.507], [2.244, 6.694, 15.558], [9.103, 8.836, 6.506], [3.032, 0.262, 12.066], [0.266, 1.699, 9.449], [10.342, 3.314, 7.404], [8.989, 1.328, 12.813], [6.868, 3.85, 11.772], [9.23, 7.217, 6.32], [1.635, 5.446, 12.926], [7.785, 7.211, 14.603], [4.518, 5.237, 10.219], [9.418, 4.402, 9.642], [9.589, 4.988, 11.159], [4.172, 0.146, 9.362], [2.716, 7.688, 11.571], [7.994, 6.995, 13.027], [1.651, 7.054, 12.598], [3.803, 7.126, 15.345], [8.661, 7.76, 11.764], [7.96, 9.428, 8.6], [0.425, 4.727, 12.106], [7.531, 0.356, 10.806], [6.523, 4.466, 6.108], [3.907, 4.44, 5.971], [3.986, 0.092, 6.217], [6.957, 9.519, 9.978], [1.427, 7.761, 6.142], [8.323, 10.082, 7.173], [5.762, 4.852, 12.468], [4.192, 7.102, 12.001], [5.176, 6.732, 6.209], [1.083, 5.178, 8.795], [6.45, 5.825, 8.327], [5.37, 0.556, 8.356], [9.308, 4.248, 19.131], [0.142, 5.794, 18.789], [7.406, 4.283, 22.787], [1.518, 8.489, 20.165], [7.198, 9.988, 15.279], [9.186, 5.532, 20.939], [7.406, 8.064, 24.166], [0.411, 6.818, 22.584], [3.906, 4.289, 22.796], [5.657, 5.4, 23.07], [3.904, 8.067, 24.172], [5.886, 9.621, 16.807], [5.656, 0.156, 23.079], [0.406, 4.288, 22.796], [9.156, 1.518, 24.559], [8.107, 5.906, 15.495], [2.155, 1.523, 24.566], [3.906, 2.819, 24.19], [5.656, 1.52, 24.556], [7.23, 1.633, 20.486], [7.599, 6.744, 20.425], [4.084, 8.323, 18.715], [2.156, 9.215, 24.603], [2.156, 3.968, 24.609], [6.457, 2.674, 18.663], [4.335, 5.419, 18.322], [9.152, 3.964, 24.608], [0.409, 9.542, 22.786], [3.898, 1.57, 22.603], [0.101, 2.297, 15.185], [2.155, 6.773, 24.55], [1.991, 6.16, 17.06], [7.405, 1.566, 22.601], [0.744, 3.326, 19.451], [3.605, 3.45, 19.717], [2.163, 3.391, 17.245], [7.374, 8.051, 18.898], [5.53, 4.306, 19.51], [5.797, 5.787, 20.915], [3.894, 6.818, 22.586], [8.926, 9.5, 19.227], [0.408, 8.065, 24.171], [5.658, 9.211, 24.598], [2.156, 0.161, 23.084], [7.406, 9.538, 22.78], [4.066, 0.854, 18.587], [1.527, 0.413, 16.446], [3.904, 9.542, 22.786], [0.467, 6.929, 20.508], [0.406, 2.818, 24.191], [4.018, 1.642, 20.483], [9.157, 6.768, 24.538], [0.255, 1.667, 20.465], [9.156, 5.399, 23.07], [2.156, 5.405, 23.075], [5.861, 0.954, 17.668], [5.618, 0.371, 20.963], [5.659, 3.965, 24.609], [0.076, 0.732, 18.725], [2.147, 0.812, 20.813], [5.654, 6.771, 24.537], [0.408, 1.57, 22.604], [7.406, 2.816, 24.187], [2.055, 5.647, 20.771], [9.108, 0.324, 20.926], [9.155, 9.209, 24.596], [5.713, 2.933, 21.023], [0.685, 2.163, 17.07], [9.158, 0.155, 23.079], [9.195, 8.09, 20.65], [7.404, 6.812, 22.582], [2.338, 4.742, 18.662], [8.462, 2.807, 15.187], [9.646, 8.959, 12.136], [6.487, 1.481, 15.858], [3.894, 7.583, 20.588], [10.166, 8.678, 17.946], [7.433, 0.351, 18.829], [9.46, 6.582, 10.976], [10.355, 0.42, 11.147], [8.847, 0.475, 15.713], [4.092, 8.85, 14.257], [9.408, 3.384, 17.329], [1.267, 7.994, 15.416], [0.263, 10.284, 14.676], [7.462, 5.26, 18.95], [8.913, 2.806, 20.436], [2.134, 9.667, 18.323], [8.782, 8.439, 15.137], [5.563, 7.32, 17.315], [10.028, 6.852, 16.7]]}, "structure_after_r2SCAN": {"cell_angstrom": [10.5, 10.5, 30.0], "elements": "O O Si Si Si Si O Si O O O Si O O O O O O O O Si Si Si Si O O O O O O O Si O O O O O O Si O Si O O O Si Si Si Si O O Si Si Si O O O Si O O O O O O Si Si Si O O O O O O Hf O O O Hf O Hf O O Hf Hf O Hf O O O O Hf O Hf Hf O O O O O O O O O O O O O O O O Hf O O Hf Hf O Hf O O O O Hf Hf Hf O Hf Hf Hf Hf O O O O O O Hf O O O O Hf Hf O O Hf La O O Hg O O O La O Hg O O La O O La O La La", "tags": "0100001111100111010100100100001000100110110110111110111110110001001100001121112222212221222111221122212121111112122221121212122112112221121121211111111111111111111", "positions_angstrom": [[1.488, 1.186, 7.19], [3.032, 4.816, 12.398], [5.208, 3.607, 6.534], [2.001, 6.512, 8.755], [0.108, 1.765, 7.885], [2.524, 10.424, 6.964], [8.375, 4.319, 12.064], [7.449, 0.934, 12.352], [1.567, 5.489, 14.534], [1.621, 0.834, 12.581], [6.642, 2.374, 12.407], [10.142, 4.735, 8.185], [2.964, 9.984, 8.483], [7.399, 8.221, 10.805], [3.614, 0.963, 10.652], [6.258, 7.901, 14.931], [0.076, 7.246, 5.391], [6.82, 10.367, 13.357], [6.92, 10.474, 6.403], [4.115, 0.069, 13.229], [5.449, 0.636, 6.737], [6.545, 5.991, 6.676], [4.396, 5.475, 11.81], [3.738, 6.014, 6.399], [5.057, 3.62, 8.151], [6.656, 3.854, 10.173], [7.717, 6.801, 5.92], [5.443, 2.107, 6.057], [2.614, 6.814, 5.567], [1.752, 9.341, 6.032], [2.304, 7.155, 10.137], [5.653, 4.68, 9.214], [9.348, 0.839, 7.375], [1.266, 7.563, 7.759], [5.285, 9.499, 10.013], [9.539, 5.99, 7.364], [3.376, 6.123, 7.984], [2.604, 9.271, 11.483], [2.122, 6.703, 15.556], [9.103, 8.836, 6.506], [3.028, 0.262, 12.064], [0.252, 1.691, 9.449], [10.342, 3.314, 7.404], [8.96, 1.306, 12.802], [6.852, 3.849, 11.771], [9.23, 7.217, 6.32], [1.612, 5.46, 12.909], [7.676, 7.192, 14.588], [4.516, 5.24, 10.213], [9.406, 4.414, 9.635], [9.564, 5.003, 11.151], [4.172, 0.146, 9.362], [2.721, 7.693, 11.565], [7.931, 6.981, 13.016], [1.642, 7.068, 12.582], [3.682, 7.134, 15.36], [8.621, 7.757, 11.774], [7.96, 9.428, 8.6], [0.408, 4.747, 12.077], [7.495, 0.362, 10.795], [6.523, 4.466, 6.108], [3.907, 4.44, 5.971], [3.986, 0.092, 6.217], [6.943, 9.518, 9.971], [1.427, 7.761, 6.142], [8.323, 10.082, 7.173], [5.74, 4.839, 12.466], [4.19, 7.099, 11.999], [5.176, 6.732, 6.209], [1.083, 5.178, 8.795], [6.45, 5.825, 8.327], [5.37, 0.556, 8.356], [9.108, 4.237, 19.134], [-0.041, 5.769, 18.786], [7.196, 4.273, 22.79], [1.32, 8.468, 20.205], [7.08, 9.975, 15.283], [8.982, 5.517, 20.936], [7.197, 8.054, 24.169], [0.201, 6.808, 22.588], [3.696, 4.279, 22.8], [5.447, 5.39, 23.074], [3.695, 8.057, 24.175], [5.729, 9.613, 16.782], [5.447, 0.146, 23.082], [0.196, 4.278, 22.8], [8.946, 1.508, 24.562], [7.996, 5.879, 15.472], [1.945, 1.513, 24.57], [3.696, 2.809, 24.193], [5.447, 1.51, 24.56], [7.031, 1.609, 20.486], [7.393, 6.731, 20.43], [3.865, 8.263, 18.677], [1.947, 9.206, 24.606], [1.946, 3.958, 24.613], [6.271, 2.65, 18.664], [4.159, 5.383, 18.303], [8.943, 3.954, 24.611], [0.199, 9.532, 22.79], [3.689, 1.56, 22.607], [-0.051, 2.302, 15.211], [1.945, 6.763, 24.553], [1.833, 6.167, 17.052], [7.195, 1.556, 22.604], [0.536, 3.297, 19.436], [3.404, 3.445, 19.728], [1.958, 3.397, 17.245], [7.173, 8.038, 18.904], [5.343, 4.284, 19.511], [5.592, 5.766, 20.915], [3.684, 6.808, 22.589], [8.73, 9.477, 19.234], [0.198, 8.056, 24.174], [5.448, 9.201, 24.601], [1.946, 0.151, 23.087], [7.196, 9.528, 22.783], [3.906, 0.844, 18.598], [1.362, 0.42, 16.501], [3.695, 9.533, 22.79], [0.263, 6.909, 20.512], [0.196, 2.808, 24.194], [3.821, 1.635, 20.486], [8.948, 6.758, 24.542], [0.04, 1.655, 20.47], [8.946, 5.389, 23.074], [1.946, 5.396, 23.078], [5.691, 0.943, 17.649], [5.42, 0.354, 20.968], [5.45, 3.955, 24.612], [-0.138, 0.719, 18.74], [1.946, 0.803, 20.79], [5.445, 6.761, 24.54], [0.198, 1.56, 22.607], [7.196, 2.806, 24.19], [1.851, 5.633, 20.777], [8.897, 0.308, 20.929], [8.945, 9.199, 24.6], [5.517, 2.917, 21.023], [0.484, 2.158, 17.107], [8.948, 0.145, 23.083], [8.992, 8.071, 20.658], [7.195, 6.802, 22.586], [2.159, 4.73, 18.658], [8.307, 2.805, 15.183], [9.604, 8.951, 12.168], [6.361, 1.463, 15.844], [3.709, 7.569, 20.585], [9.978, 8.657, 17.964], [7.239, 0.331, 18.822], [9.426, 6.595, 10.967], [10.353, 0.395, 11.15], [8.724, 0.45, 15.755], [4.025, 8.843, 14.262], [9.199, 3.375, 17.333], [1.135, 7.99, 15.396], [0.146, 10.282, 14.701], [7.262, 5.256, 18.947], [8.711, 2.794, 20.434], [1.97, 9.69, 18.395], [8.657, 8.422, 15.137], [5.399, 7.29, 17.327], [9.9, 6.843, 16.696]]}, "run_times": ["melt and quench of 2 cells with the learned potential PET-MAD, 64 runs (163 atoms): 2,840 to 6,545 s each on 4 vCPUs (AMD EPYC, Intel Xeon).", "r²SCAN relaxation, 112 runs (163 atoms): 130 to 1,193 s each on 16 vCPUs (AMD EPYC, Intel Xeon).", "HSE06 single point, 4 runs (163 atoms): 837 to 1,008 s each on 16 vCPUs (Intel Xeon)."]}